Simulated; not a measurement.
{"formula": "Rb3Tl2PuO6", "space_group": "C2/m", "property": "altermagnetism and spin splitting", "method": {"name": "r²SCAN+U (U = 1 eV on Pu)", "program": "dft", "known_error": "Its classing of a given order agreed with a second analysis for all 137 antiferromagnets in our tests, so it is as sure as the calculated order and structure."}, "notes": ["These values belong to the calculated collinear order, which may well not be the real one, and another order would have others.", "In the calculated order, spins are opposed in all of the Pu–Pu pairs at 6.58 Å and in none at 6.64 Å. The real crystal's pattern can be another.", "The values leave out spin–orbit coupling.", "The remaining notes are on the crystal's structure and ground state.", "The moments on plutonium are the spins alone, without the orbital moment, which opposes the spin and is usually as large or larger. The real moments on plutonium, and their order, may be quite different, or they may vanish.", "With spin–orbit coupling a gap in r²SCAN+U is usually too narrow, so it needn't be nearer the real one than the gap without.", "r²SCAN+U can choose the wrong magnetic order, or give one to a crystal that really has none."], "caution": "The crystal's structure or ground state is in some doubt; see the notes after the results.", "values": {"is_altermagnet": false, "largest_spin_moment_within_a_sphere_μB": 1.24}, "structure": {"cell": {"a": 7.053, "b": 11.121, "c": 6.638, "beta": 112.21}, "sites": [["Rb", "2a", 0, 0, 0], ["Rb", "4g", 0, 0.3212, 0], ["Tl", "4h", 0, 0.1781, 0.5], ["Pu", "2d", 0, 0.5, 0.5], ["O", "4i", 0.3497, 0, 0.6879], ["O", "8j", 0.1881, 0.3661, 0.6932]], "relaxed_in": "r²SCAN+U (U = 1 eV on Pu)", "starting_structure": "a calculated one from the Alexandria database"}, "ground_state": {"method": "r²SCAN+U", "program": "dft", "energy_above_hull_meV_per_atom": 80, "magnetic_order": "antiferromagnetic", "kind_of_order_is_decided_in_this_method": false}, "notes_on_the_results": {"notes": ["It isn't an altermagnet, since a translation takes one spin's atoms to the other's, which makes the two spins' bands the same at every k-point. None of the orders that were searched is one.", "The remaining notes are on the crystal's structure and ground state.", "The magnetic order is undecided, since the lowest states are too close to rank with confidence."]}}